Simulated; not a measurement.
{"formula": "Na2SrGeS4", "space_group": "R3c", "property": "the gap in a hybrid whose exact exchange follows the crystal's screening at every distance", "method": {"name": "a range-separated dielectric-dependent hybrid, starting from the crystal as relaxed in r²SCAN", "program": "dft", "run_in": "DD-RSH-CAM with spin–orbit coupling", "in_general": "DD-RSH-CAM (Chen et al., 2018, Phys. Rev. Materials 2, 073803) has full exact exchange at short range, and at long range a share 1/ε∞, by r²SCAN. Elements beyond Ni bring spin–orbit coupling, except beside some lanthanides. Zero-point motion is omitted. On 37 semiconductors without O or Cu, at measured cells, its mean error was 0.16 eV, and plain HSE06's 0.22. Many oxides' gaps are 0.5 to 1 eV too wide. The DFT code gives the permittivity, the screening and the levels. Our own scripts fit the range, and find the band edges, taking levels between the k-mesh's points from a like hybrid of shorter range."}, "notes": ["The DFT code calculated the crystal as relaxed in r²SCAN, with no atom moved, and made its orbitals self-consistent in the dielectric-dependent hybrid DD-RSH-CAM. Here its share of exact exchange falls from 100% at short range to 24.6% at long range, and the rest is PBE's. The share is half way down when two electrons are 0.39 Å apart."], "values": {"band_gap_by_DD-RSH-CAM_in_eV": 4.84, "excess_of_the_least_direct_gap_over_the_band_gap_by_DD-RSH-CAM_in_eV": 0, "electronic_permittivity_by_r²SCAN": 4.07, "inverse_range_of_the_screening_in_Å⁻¹": 1.21}, "structure": {"cell": {"a": 23.673, "c": 6.948}, "sites": [["Na", "18b", 0.0064, 0.4648, 0], ["Na", "18b", 0.0673, 0.358, 0.8134], ["Sr", "18b", 0.145, 0.0103, 0.2739], ["Ge", "18b", -0.0003, 0.191, 0.7778], ["S", "18b", 0.002, 0.2532, 0.5322], ["S", "18b", 0.0082, 0.1064, 0.6821], ["S", "18b", 0.0741, 0.2534, 0.9915], ["S", "18b", 0.1852, 0.4258, 0.6112]], "relaxed_in": "r²SCAN", "starting_structure": "a measured one from the Crystallography Open Database"}, "notes_on_the_results": {"notes": ["The share at long range is the inverse of the electronic permittivity, which by perturbation theory in r²SCAN is 4.07, the mean of the principal values 4.00, 4.00 and 4.21.", "The inverse range, μ = 1.21 Å⁻¹, is fitted to the screening, as calculated at 2594 wavevectors in the random-phase approximation on r²SCAN's bands.", "Band gap in DD-RSH-CAM, with spin–orbit coupling: 4.84 eV, direct, at Γ. Without the coupling the band gap is 4.85 eV."]}, "run_times": {"this_calculation": ["r²SCAN DFPT permittivity and Born charges with their ground state (48 atoms, 8 k-points, further k-points of its own for the field's response): 3.1 min on 16 vCPUs (Intel Xeon).", "RPA@r²SCAN dielectric matrix at one q-point with its ground state (48 atoms, 2 k-points, 4,689 empty bands, 100 eV screening cutoff): 20 min on 16 vCPUs (AMD EPYC).", "DD-RSH-CAM single point (48 atoms, 5 k-points): 3.6 min on 32 vCPUs (AMD EPYC).", "DD-RSH-CAM's screened stand-in single point with band energies (48 atoms, 5 k-points, bands at 5 k-points): 14 min on 32 vCPUs (Intel Xeon).", "r²SCAN+SOC single point with band energies (48 atoms, 7 k-points, with a search for the band edges over many further k-points): 4.4 min on 16 vCPUs (Intel Xeon).", "DD-RSH-CAM+SOC single point (48 atoms, 5 k-points): 22 min on 32 vCPUs (AMD EPYC).", "Together these used 28 vCPU-hours."]}}